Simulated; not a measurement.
{"formula": "Ba2PtF6", "space_group": "Cmce", "property": "electric field gradients and quadrupole couplings", "method": {"name": "r²SCAN", "program": "dft", "known_error": "In our tests on 74 crystals, 83 quadrupole couplings of various elements lay typically 10% from the measured ones, and within 25% four times in five, though small ones can be far off."}, "notes": ["The gradients are for atoms at rest. Vzz is the tensor's principal value of largest size. A coupling is the size of eQVzz/h, for the isotope's tabulated quadrupole moment Q (Stone, IAEA, INDC(NDS)-0833, 2021). A site's number counts its element's sites in the structure's order.", "Spin–orbit coupling is left out, which can move the gradients at and beside Pt. In our tests it moved some heavy elements' by next to nothing, and Bi's in Bi₂Se₃ by over half.", "The remaining notes are on the crystal's structure and ground state.", "In our tests on compounds of Rh, Ir, Pd, Pt or Au with oxygen or a halogen, the gap in r²SCAN was typically 30 to 50% narrower than HSE06's, which may itself be too wide.", "With spin–orbit coupling a gap in r²SCAN is usually too narrow, so it needn't be nearer the real one than the gap without."], "structure": {"cell": {"a": 16.943, "b": 6.256, "c": 6.25}, "sites": [["Ba", "8d", 0.3393, 0, 0], ["Pt", "4a", 0, 0, 0], ["F", "8e", 0.25, 0.2428, 0.25], ["F", "16g", 0.0852, 0.1538, 0.8458]], "relaxed_in": "r²SCAN", "starting_structure": "a guess, made by putting other elements into another crystal's structure, and relaxing or resizing it with learned potentials"}, "values": {"sites": {"Ba": {"Vzz_1e21_V_per_m2": 6.46, "asymmetry": 0.35, "Vzz_axis": "along a", "isotope": "137Ba", "quadrupole_coupling_size_MHz": 36.9, "highest_NQR_line_MHz": 18.8}, "Pt": {"Vzz_1e21_V_per_m2": null}, "F1": {"Vzz_1e21_V_per_m2": -0.6, "asymmetry": 0.72}, "F2": {"Vzz_1e21_V_per_m2": 15.4, "asymmetry": 0.14}}}, "ground_state": {"method": "r²SCAN", "program": "dft", "energy_above_hull_meV_per_atom": 72, "magnetic_order": "none"}, "notes_on_the_results": {"notes": ["In 10²¹ V/m², Vzz comes out as −30.9 (asymmetry 0.07) at Pt. That isn't given as a value, since it's what is left of large parts that cancel, on which our codes have disagreed."]}, "run_times": {"this_property": ["r²SCAN single point with electric field gradients (18 atoms, 120 k-points): 14 s on 4 vCPUs (AMD EPYC)."]}}